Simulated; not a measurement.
{"formula": "Ti4GeN2S", "space_group": "P-6m2", "property": "optical response and colour of a metal", "method": {"name": "r²SCAN", "program": "dft", "known_error": "In our tests on 21 metals, its reflectance near 633 nm missed the measured one by 4 percentage points in the median, but by 19 to 28 in copper, TiN and AuAl₂, and in an earlier test by 38 in VN."}, "notes": ["The spectrum is that of independent particles, without local fields or spin–orbit coupling. The free electrons' damping isn't calculated, but taken as 0.1 eV. The transitions between bands are smeared by 0.1 eV, and their lifetimes, which would smooth peaks and dips, are left out.", "A reflectance is a flat surface's at normal incidence, and the colour is that of its mirror reflection in daylight. They and ε are means over polarisations. The film is free-standing and has that mean ε, and the sunlight is AM1.5G. The sphere is far smaller than the wavelength, and a value for a range is a mean over photon energy.", "The lowest plasmon is taken as the first energy at which ε₁ rises through zero with an ε₂ under 2, or under 5 if that zero is sharp. The strongest peak of energy loss can lie far higher. Over 8 eV ε₁ often grazes zero, so the plasmon can be many eV wide, and another zero could have counted. Its energy hasn't been tested against measurement."], "structure": {"cell": {"a": 3.125, "c": 11.81}, "sites": [["Ti", "2g", 0, 0, 0.3557], ["Ti", "2h", "1/3", "2/3", 0.1715], ["Ge", "1a", 0, 0, 0], ["N", "2i", "2/3", "1/3", 0.2623], ["S", "1d", "1/3", "2/3", 0.5]], "relaxed_in": "r²SCAN", "starting_structure": "a calculated one from the Open Quantum Materials Database"}, "values": {"unscreened_plasma_energy_of_free_electrons_eV": 4.51, "least_unscreened_plasma_energy_over_polarisations_eV": 2.79, "polarisation_of_plasmon_and_onset": "across c", "lowest_plasmon_eV": 16.51, "interband_onset_eV": null, "reflectance_percent": {"450 nm": 47, "550 nm": 58, "633 nm": 59, "650 nm": 59}, "permittivity_at_633_nm": {"ε1": -4.4, "ε2": 22}, "interband_ε2": {"0.5 eV": 50, "0.75 eV": 48, "1 eV": 34, "1.25 eV": 29, "1.5 eV": 23, "2 eV": 21, "3 eV": 11, "5 eV": 9.1}, "plasmonic_quality_−ε1/ε2_at_633_nm": 0.2, "colour_CIELAB": {"L*": 80, "a*": -1, "b*": 9, "C*": 10}, "sunlight_absorbed_by_an_opaque_piece_percent": 40, "daylight_through_a_10_nm_film_percent": 26, "width_of_hyperbolic_range_eV": 0.0, "absorption_of_a_small_sphere_in_water_um2_per_um3": {"400 to 700 nm": 19, "700 to 1350 nm": 5.2}, "mean_interband_ε2_from_800_to_2500_nm": 37}, "ground_state": {"method": "r²SCAN", "program": "dft", "energy_above_hull_meV_per_atom": 41, "magnetic_order": "none"}, "notes_on_the_results": {"notes": ["The free electrons' plasma energy is 4.51 eV (5.2 across c and 2.8 along c). The plasmon is given for light polarised across c, where the crystal conducts best. That polarisation's ε₁ first rises through zero at 3.17 eV, but with an ε₂ of 8.2 that is too damped to count as a plasmon. The lowest zero that is sharp, or has little loss, is the plasmon at 16.51 eV.", "For light polarised across c, the ε₂ of the transitions between bands is already over 1 at 0.3 eV, the lowest energy that is looked at, so no onset is given. A clear window, in which it stays under 1 just above the plasmon, is looked for only where the plasmon lies under 5 eV.", "The absorption of a small sphere of it in water has no strong, clear peak between 0.5 and 5 eV, but rises to 47 μm² per μm³ by 5 eV. The sphere's plasmon needs ε₁ near −3.5 and a small ε₂.", "From 4.94 eV to 5.83 eV, ε₁ is negative for one polarisation and positive for another, and that is the widest of several such stretches. But to count as hyperbolic it has to be larger in size than ε₂ in both, and no such range is 0.05 eV wide. Within that stretch it comes nearest at 5.48 eV, where ε is −1.2 + 7.6i across c and 1.9 + 10i along c."]}, "run_times": {"this_property": ["r²SCAN single point with independent-particle optics (8 atoms, 784 k-points, 94 bands, k·p interpolation between the k-points): 68 s on 4 vCPUs (AMD EPYC)."]}}